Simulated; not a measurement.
{"formula": "Zr2NiGa2", "space_group": "C2/m", "property": "orbital make-up of the electronic states", "method": {"name": "r²SCAN, with Löwdin's projections of the states", "program": "our DFT code", "known_error": "In our tests on 61 crystals, our DFT code and VASP agreed within 0.05 eV on a centre and 1 point on a share nine times in ten, but another choice of orbitals often changes a share by 10 to 60% of itself, and typically moves a centre by 0.1 eV, or by 0.3 for an early metal's d and 0.7 for a metal's p."}, "notes": ["Our DFT code projects the states on free atoms' orbitals, made orthogonal by Löwdin's method, and our own script averages over energy, so counts and shares are approximate.", "A shell's centre is the mean energy of the middle 80% of its filled states, over all its element's atoms, and its marks are the means around their 10% and 90% points. Its count includes its share of the bonds, so a formally empty shell has one too.", "Energies are from the Fermi level, and states are counted down to −12 eV, or −17 for Zr 4d, Ga 4s and Ga 4p. A shell may have gaps between its marks, so its centre is a mean and needn't be a level. Weight in a distant band can pull a mark far out, and the centre too.", "Densities of states are of both spins, and are converged to about 5%, except beside narrow peaks and in dips. Those at the Fermi level are averaged over about 0.1 eV, so beside a steep edge they take in its tail.", "The rest of the states lies in shells that aren't named, such as most elements' outer s, or in no orbital, as between the atoms. Most metals' empty p shells aren't projected on, so their neighbours' counts and shares take in part of that weight."], "caution": "The crystal's structure or ground state is in some doubt; see the notes after the results.", "structure": {"cell": {"a": 9.947, "b": 4.004, "c": 9.685, "beta": 116.93}, "sites": [["Zr", "4i", 0.0011, 0, 0.3253], ["Zr", "4i", 0.1854, 0, 0.1091], ["Ni", "4i", 0.2807, 0, 0.6591], ["Ga", "4i", 0.3512, 0, 0.4405], ["Ga", "4i", 0.4744, 0, 0.1169]], "relaxed_in": "r²SCAN", "starting_structure": "a calculated one from the Alexandria database"}, "values": {"filled_shells": {"Zr 4d": {"electrons_per_atom": 3.0, "centre_eV": -1.79, "lower_mark_eV": -5.4, "upper_mark_eV": -0.3}, "Ni 3d": {"electrons_per_atom": 8.8, "centre_eV": -2.07, "lower_mark_eV": -3.0, "upper_mark_eV": -1.0}, "Ga 4s": {"electrons_per_atom": 1.1, "centre_eV": -6.74, "lower_mark_eV": -8.6, "upper_mark_eV": -3.0}, "Ga 4p": {"electrons_per_atom": 2.5, "centre_eV": -2.49, "lower_mark_eV": -5.9, "upper_mark_eV": -0.6}}, "states_at_the_fermi_level_per_eV_per_atom": 0.75, "mean_states_per_eV_per_atom_in_ranges_from_the_fermi_level": {"−1.5 to 0 eV": 0.88, "−0.3 to 0 eV": 0.79, "0 to 0.3 eV": 0.69, "0 to 1.5 eV": 0.52}, "shares_at_the_fermi_level_percent": {"Zr 4d": 62, "Ni 3d": 18, "Ga 4p": 15, "Ga 4s": 1, "the rest": 4}, "states_at_the_fermi_level_per_eV_per_atom_of_its_element": {"Zr 4d": 1.16, "Ni 3d": 0.69, "Ga 4s": 0.017, "Ga 4p": 0.27}}, "ground_state": {"method": "r²SCAN", "program": "our DFT code", "energy_above_hull_meV_per_atom": 51, "magnetic_order": "ferromagnetic", "kind_of_order_is_decided_in_this_method": false}, "notes_on_the_results": {"notes": ["Within 1.5 eV of the Fermi level the density of states, per eV and atom and averaged over about 0.1 eV, is highest (1.06) at the lower end of that range. Within 1.5 eV of the Fermi level it is lowest (0.30) at the upper end of that range.", "The remaining notes are on the crystal's structure and ground state.", "The magnetic order is undecided, since the lowest states are too close to rank with confidence. DFT often gives a metal weak moments that the real one lacks, so this one's may not be real."]}, "run_times": {"this_property": ["Our DFT code, r²SCAN single point with density of states (10 atoms, 10×10×10 k-mesh, 18×18×18 k-mesh for the density of states, spin-polarised): 7.6 min on 16 vCPUs (Intel Xeon)."]}}